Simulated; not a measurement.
{"fragment": "Ir(CH2CHCHCH2)", "formula": "IrC4H6", "face": "Ir(100)", "about": "Part of a network of reactions for the thermal atomic layer deposition of Ir on itself. The slab was cut from the crystal at rev-vdW-DF2's lattice (a = 3.859 Å), and is 7.7 Å thick, with its lowest 60% of atoms held. In rev-vdW-DF2 its surface energy is 22% above that of the lowest face that was tried, (111). In rev-vdW-DF2's tests of this slab with Cl, CO and an adatom, a finer k-mesh than the energies' moved an energy of adsorption by up to 0.009 eV (0.5%), a wider cell (where the site was the same) by 0.02 eV (0.9%), and more held layers by 0.06 eV (3.3%), where the percentages are of those energies' mean size. This face is as it was cut. A real clean Ir(100) takes on a denser, nearly hexagonal top layer, which many adsorbates undo, and which wasn't calculated.", "method": "Plane-wave PAW DFT. rev-vdW-DF2 made the structures and vibrations, from starts that learned potentials proposed, and r²SCAN+rVV10, optB88-vdW and RPBE are single points on those structures. optB88-vdW is close kin to rev-vdW-DF2, so their agreement shows little, and RPBE has no dispersion, so it binds large fragments too weakly. A star marks what is adsorbed. Each fragment is alone in its cell on a clean face, where a film that grows is crowded and rough. Energies are electronic, with no zero-point energy unless they say so. The slab is Ir80, with its lowest 48 atoms held, in a cell of 1.19 nm² by 25 Å, with a dipole correction. Its k-mesh is 2×2 shifted for structures and 3×3 shifted for energies, which are extrapolated from a Gaussian smearing of 0.2 eV. Each energy had a search for lower electronic states. rev-vdW-DF2's also tested for a magnet, and the other methods have spin only where it found one. Free molecules and solids were relaxed in rev-vdW-DF2 too, in cells and meshes of their own, and each method has one cutoff for them and the slab. Atoms count as bonded within 1.22 times the sum of their covalent radii plus 0.1 Å, and hollows of different stacking aren't told apart. Wavenumbers are with the slab held still, so by the reduced mass the stretch of a bond to one of its atoms is too low, by up to about half where that atom is much the lighter.", "search": "The learned potential PET-MAD relaxed 112 starts, which were made by docking it at random sites. It then tried 96 changes to the lowest. Another learned potential relaxed 144 more starts. DFT relaxed 5 of the proposed structures.", "known_errors": ["Against 9 binding energies of H, O and small molecules on Ru, Rh and Ir, derived from measurements, the mean absolute error was 0.33 eV (29% of the mean size) in rev-vdW-DF2, 0.49 (43%) in r²SCAN+rVV10, 0.33 (29%) in optB88-vdW and 0.29 (25%) in RPBE. In rev-vdW-DF2, all of them were too strong. RPBE's error is mostly that of NH₃ and two alkanes, which it binds too weakly or not at all. In rev-vdW-DF2, 7 differences between them of over 0.2 eV (0.61 on average) were 25% off, and 100% had the right sign. So rev-vdW-DF2 missed our pass mark (0.2 eV and 25%, with differences under 50% off and 85% right in sign). Trends between faces are barely tested. No measured case had a halogen, a precursor or a large ligand, or was on Mo or a compound.", "In all 26 whole reactions that were checked against tabulated enthalpies (of metal halides, carbonyls and RuO₄), all four methods put the way from the gaseous precursor to the film too far uphill, by a mean 1.6 to 1.9 eV a molecule (47% to 57% of the mean size). Their spread doesn't show this error, and how it's shared among the steps is unknown.", "A random 75 early fragments were searched again, about three times as hard and from another seed. In rev-vdW-DF2 that found a state over 0.1 eV lower (3% of a mean formation energy) in 6 of them, by at most 0.8 eV. The larger ones among them had had about 50 to 65 starts on PET-MAD, where later ones have 112."], "first_starts_that_became_something_else_on_PET-MAD": {"Ir(CH2CHCCH2)* + H*": 4, "Ir* + CH2CHCCH2* + H*": 2, "Ir(CH2CHCHCH)* + H*": 1, "Ir(CHCHCHCH)* + 2 H*": 1, "others": 2}, "formation_energy_eV": {"reaction": "Ir(solid) + 4 CH4(g) → Ir(CH2CHCHCH2)* + 5 H2(g)", "rev-vdW-DF2": 2.6, "r²SCAN+rVV10": 2.79, "optB88-vdW": 2.57, "RPBE": 3.94, "range": "1.37 eV, 46% of their mean size (0.22 eV without RPBE)", "signs": "agree"}, "in_rev-vdW-DF2": {"bonded": "Ir to 4 Ir; C to 1 Ir (×2)", "bonds_to_the_slab_Å": {"Ir1–Ir(s)": [2.5, 2.52, 2.62, 2.64], "C7–Ir(s)": [2.24], "C9–Ir(s)": [2.12]}, "own_bonds_Å": {"Ir1–C2": 2.1, "Ir1–C5": 2.15, "C2–C5": 1.44, "C5–C7": 1.48, "C7–C9": 1.49}, "bader_charge_e": -0.02, "bader_charges_e": {"Ir1": 0.11, "C2": -0.14, "C5": -0.08, "C7": -0.07, "C9": -0.11}, "work_function_eV": {"clean": 5.81, "with_it": 4.89}, "d_band_centre_of_the_bonded_atoms_when_clean_eV": -2.02, "largest_move_of_a_slab_atom_Å": 0.2, "wavenumbers_cm-1": "73 101 119 127 142 187 298 329 430 467 516 559 673 717 827 889 898 929 1001 1017 1075 1159 1168 1253 1374 1390 1428 2949 2968 2996 3016 3022 3081", "poses_and_their_eV_above_it_on_the_structures_mesh": [["Ir to 4 Ir; C to 1 Ir (×2)", 0.0], ["Ir to 4 Ir; C to 1 Ir (×3)", 0.16], ["Ir to 4 Ir; C to 1 Ir (×2)", 0.18], ["Ir to 4 Ir; C to 1 Ir (×3)", 0.36], ["Ir to 4 Ir; C to 1 Ir", 0.4]], "structure_Å": "Ir1 0.00 0.00 1.71; C2 -0.53 0.51 3.68; H3 -0.12 1.51 3.91; H4 -0.29 -0.26 4.41; C5 -1.74 0.40 2.91; H6 -2.34 -0.52 3.02; C7 -2.41 1.53 2.25; H8 -2.01 2.52 2.54; C9 -3.89 1.48 2.13; H10 -4.39 2.39 2.48; H11 -4.34 0.58 2.57; Ir(s) -1.50 -1.40 0.05; Ir(s) -1.58 1.42 0.17; Ir(s) 1.27 -1.43 0.06; Ir(s) 1.26 1.39 0.06; Ir(s) -4.24 1.37 0.04"}, "run_times": ["a search for a fragment's poses with the learned potential PET-MAD (91 atoms): 648 s on 16 vCPUs (Intel Xeon).", "relaxations with a learned potential, and not DFT (91 atoms): 26 s on one shared H100.", "rev-vdW-DF2 relaxation of a slab, 6 runs (80 to 91 atoms): 58 to 308 s each on 16 vCPUs (AMD EPYC, Intel Xeon).", "rev-vdW-DF2 single point on a slab, with a search for lower electronic states, 3 runs (80 to 91 atoms): 29 to 641 s each on 16 vCPUs (AMD EPYC).", "r²SCAN+rVV10 single point on a slab, with a search for lower electronic states, 2 runs (80 to 91 atoms): 193 to 257 s each on 16 vCPUs (AMD EPYC).", "optB88-vdW single point on a slab, with a search for lower electronic states, 2 runs (80 to 91 atoms): 49 to 143 s each on 16 vCPUs (AMD EPYC, Intel Xeon).", "RPBE single point on a slab, with a search for lower electronic states, 2 runs (80 to 91 atoms): 56 to 93 s each on 16 vCPUs (AMD EPYC, Intel Xeon).", "rev-vdW-DF2 force constants of an adsorbate by finite differences in the DFT code, 2 runs (91 atoms): 730 to 750 s each on 16 vCPUs (AMD EPYC)."]}